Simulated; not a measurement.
{"film": "amorphous In–Ga–Zn oxide (In:Ga:Zn = 1:1:2)", "defect": "an added water molecule", "series": "Water molecules in amorphous In–Ga–Zn oxide (In:Ga:Zn = 1:1:2), from site to site", "method": "Plane-wave PAW DFT in our DFT code, at the one k-point (¼, ¼, ¼) and at the film's own fixed lattice. r²SCAN found the structures, with the middle of a smooth cutoff at 330 eV in the searches and then at 540 eV. HSE06, DD-PBE0 and HISS are single points at those structures, at 510 eV. DD-PBE0 has 1/ε∞ = 0.28 of exact exchange, by the film's calculated ε∞, and HISS is a double range-separated hybrid. An even number of electrons was relaxed without spin, and then tested for a lower magnetic state in r²SCAN, but not in the hybrids. \"HSE06, relaxed\" is no single point, but has each structure converged again in HSE06. At each charge DFT relaxed starting structures about the site. Where a first round of those gave a form of the wanted sort, with an even number of electrons, a learned potential proposed more. The lowest form of that sort was taken, which needn't be the lowest in the cell. Where hops were searched, it then settled, step by step, into any lower minimum that it reaches with its charge kept, either over less than 0.2 eV or, if that minimum is no hop away, by a way no higher than its lowest hop. The film wasn't annealed about it. Only the neutral molecule was searched, whole or split into two hydroxyls. For those, each H in turn was also tried on every O within 6 Å of the chosen one, so they needn't be neighbours. The first starts lay within about 3.5 Å of the chosen O, and were followed wherever they relaxed to. No dispersion correction was added, which would lower a molecule's energy in the film. Its turning and rattling are treated as harmonic vibrations, which is crude in a wide void. A formation energy counts from the free molecule at rest. The edges are from a 2×2×2 mesh through Γ. Electrons that spread over more than a quarter of the atoms are the band's, and give no value. Atoms' charges and spins, lengths and harmonic wavenumbers are r²SCAN's, the last with all but the defect's own atoms held. A free energy adds the ideal gases, those atoms' modes and an O₂'s spin states, less the chosen O's three modes for each O of the film that those atoms include or replace, and no other change in the film's vibrations or edges. To see whether the glass itself had relaxed, each of r²SCAN's forms was undone and relaxed, which can miss a gain. A form one hop away wasn't, and may include one. It's the end of a hop that was recorded, and others may end lower. In, Ga and Zn count as bonded to O, F or N within 2.65, 2.35 and 2.5 Å, and to Cl within 0.35 more. Two anions are bonded within 2.1 Å, or 2.3 with Cl. A metal's count of O leaves out an added O₂. Its bond to O is broken or made if it passes that length by 0.15 Å on both sides. Coordinates are in Å from the middle of the defect's anions, or from the O that has most of a lone hole, as are a form's distances to the chosen site and to other forms. The film's change leaves out any atom that is added or taken out, with its bonds.", "film's_making": "The film is modelled by 8 cubic, periodic and stoichiometric cells of 162 atoms, with no surface and no hydrogen of their own. A learned potential cooled each from a melt, at 30 K/ps from 1,900 to 700 K, at no pressure. Most compositions were cooled more slowly, but those like this one then tend to crystallise. r²SCAN relaxed the cells to zero pressure, though a cube keeps a shear stress of about 1 GPa, and aged them: it put a vacancy (neutral, and +2) or a proton at each O, or a hydride beside each metal atom, relaxed, undid that and relaxed again, and kept any form that was over 0.04 eV lower with no O–O or metal–metal bond. A wider search can still find lower ones. A sputtered or ALD film isn't made so, and its structure may differ.", "known_errors": "At 30 sites of ten such defects in three compositions, r²SCAN's search was repeated with up to twice the starts and other random shakes. Of their 55 forms, 51 kept their energy within 0.05 eV. The other four differed by 0.3 to 0.5 eV (20 to 35% of r²SCAN's mean gap), two each way, so a search can miss a lower form. In cells four times as large, relaxed again in r²SCAN at the lower cutoff and with no new search, 55 formation energies moved by 0.13 eV, and 39 levels by 0.12 (root mean squares; both about 9% of that gap). Those of charged added O, of two holes and of two trapped electrons moved by up to 0.5. At the same structures, 16 r²SCAN levels differed in VASP by 0.04 eV, and 47 formation energies by 0.08 (root mean squares; 3 and 6% of that gap).", "lab_check": "No energy or level of this defect in an amorphous film was compared with a measurement, so those and their trends with composition are unchecked. In crystals, the enthalpies of making Zn(OH)₂, GaOOH and In(OH)₃ from their metals' oxides and water vapour were compared with measured ones, at 298 K and with r²SCAN's harmonic modes. HSE06's were 20% off (0.14 eV for each H₂O; a root mean square), within our bar of 0.2 eV, DD-PBE0's 19%, HISS's 18% and r²SCAN's 6%. HSE06's changes between metals were off by 97% of the measured changes (0.2 eV), which misses our bar of 50%, mostly as it binds GaOOH's water too weakly. The other hybrids' were about as far off, and r²SCAN's by 25%.", "cell": {"atoms": "In18 Ga18 Zn36 O90", "side_Å": 12.91, "film's_density_g/cm³": 5.67}, "site": "cell 7, site 97, an O that was chosen beside its cell's widest void", "cell's_gap_eV": {"r²SCAN": 1.4, "HSE06": 2.58, "DD-PBE0": 3.57, "HISS": 3.47, "HSE06, relaxed": 2.64}, "charges": [{"charge": "0", "starting_structures": "172", "it_is": "two hydroxyls", "its_anions": [{"atom": "O", "its_metals_(and_how_many_O_each_has)": "Zn at 1.92 Å (4 O), Zn at 2.08 Å (5 O), In at 2.35 Å (6 O)", "Bader_charge_e": -1.28}, {"atom": "O", "its_metals_(and_how_many_O_each_has)": "Ga at 1.83 Å (4 O), Zn at 1.97 Å (5 O)", "Bader_charge_e": -1.31}], "hydrogen": [{"nearest_O_Å": 0.993, "next_O_Å": 1.71, "between_those_O_Å": 2.69, "nearest_O's_metals": "Ga at 1.83 Å (4 O), Zn at 1.97 Å (5 O)", "other_H_Å": 3.053, "Bader_charge_e": 0.64}, {"nearest_O_Å": 0.993, "next_O_Å": 1.66, "between_those_O_Å": 2.64, "nearest_O's_metals": "Zn at 1.92 Å (4 O), Zn at 2.08 Å (5 O), In at 2.35 Å (6 O)", "other_H_Å": 3.053, "Bader_charge_e": 0.61}], "from_the_chosen_site_Å": 4.22, "film's_change": {"furthest_move": "Zn by 1.19 Å", "move_over_0.5_Å": "1 Zn and 1 O", "bonds_broken": "1 Zn–O"}, "its_own_atoms'_wavenumbers_cm⁻¹": [3146, 3119, 1154, 1135, 991, 826, 605, 472, 402, 360, 328, 149], "formation_energy_eV": {"r²SCAN": -1.7, "HSE06": -1.42, "DD-PBE0": -1.46, "HISS": -1.6, "HSE06, relaxed": -1.42}, "to_add_for_a_free_energy_eV": {"against": "0.01 bar of H₂O", "100 °C": 0.85}, "lowest_form_of_the_other_sort": {"it_is": "a whole molecule", "its_anions": [{"atom": "O", "its_metals_(and_how_many_O_each_has)": "Zn at 2.08 Å (5 O)", "Bader_charge_e": -1.26}], "hydrogen": [{"nearest_O_Å": 0.988, "next_O_Å": 1.74, "between_those_O_Å": 2.57, "nearest_O's_metals": "Zn at 2.08 Å (5 O)", "other_H_Å": 1.503, "Bader_charge_e": 0.63}, {"nearest_O_Å": 0.988, "next_O_Å": 1.78, "between_those_O_Å": 2.64, "nearest_O's_metals": "Zn at 2.08 Å (5 O)", "other_H_Å": 1.503, "Bader_charge_e": 0.63}], "from_the_chosen_site_Å": 2.54, "film's_change": {"furthest_move": "Zn by 0.31 Å"}, "atoms_within_3.5_Å_xyz": "O 0.00 0.00 0.00; H 0.43 0.87 0.17; H -0.41 -0.14 0.89; Zn 1.50 -1.39 -0.41; O -0.90 0.82 2.26; O 1.60 1.70 1.22; O -0.10 -2.47 -0.94; O -0.62 2.66 -0.61; O 0.41 0.68 -2.73; Zn -0.50 -1.36 -2.62; O 2.23 -1.51 1.38; In -1.44 1.60 -2.19; In -1.87 2.29 0.99; Zn 2.01 1.38 -2.04; Ga 2.73 0.27 1.65; O 2.83 -0.33 -1.50; O -2.13 -0.29 -2.63", "its_own_atoms'_wavenumbers_cm⁻¹": [3340, 3295, 1680, 929, 818, 417, 378, 248, 204], "formation_energy_eV": {"r²SCAN": -0.79, "HSE06": -0.48, "DD-PBE0": -0.51, "HISS": -0.61, "HSE06, relaxed": -0.48}, "to_add_for_a_free_energy_eV": {"against": "0.01 bar of H₂O", "100 °C": 0.85}}}], "two_hydroxyls_over_the_whole_molecule_eV": {"r²SCAN": -0.91, "HSE06": -0.94, "DD-PBE0": -0.94, "HISS": -0.99, "HSE06, relaxed": -0.94}, "note_on_the_runs": "A run of rough relaxations has up to four, with the time of all and the steps of the longest.", "run_times": ["rough r²SCAN relaxations of a search, in our DFT code, 47 runs (162 to 165 atoms): 57 to 3,163 s each on 4 vCPUs (AMD EPYC, Intel Xeon).", "relaxations with a learned potential, and not DFT (165 atoms): 6 s on one shared H100.", "r²SCAN relaxation and single point, in our DFT code, 2 runs (165 atoms): 334 to 602 s each on 8 vCPUs (Intel Xeon).", "single points in HSE06, DD-PBE0, HISS, with the search for lower states, in our DFT code, 2 runs (165 atoms): 41 to 64 s each on one H100.", "HSE06 relaxation and single point, in our DFT code, 2 runs (165 atoms): 25 to 38 s each on one H100.", "r²SCAN force constants by finite differences, in our DFT code, 3 runs (162 to 165 atoms): 629 to 1,742 s each on 8 vCPUs (AMD EPYC, Intel Xeon).", "the molecule H₂O in each method, with its modes, in our DFT code (3 atoms): 178 s on 8 vCPUs (AMD EPYC).", "rough r²SCAN relaxations of a search, in our DFT code (162 atoms): 50 s on 8 vCPUs (AMD EPYC).", "r²SCAN relaxation and single point, in our DFT code (162 atoms): 19 s on one H200.", "single points in HSE06, DD-PBE0, HISS, with the search for lower states, in our DFT code (162 atoms): 43 s on one H200.", "HSE06 relaxation and single point, in our DFT code (162 atoms): 20 s on one H200.", "single points in r²SCAN, HSE06, DD-PBE0, HISS, with the search for lower states, in our DFT code (162 atoms): 115 s on one H200.", "single points in HSE06, with the search for lower states, in our DFT code (162 atoms): 37 s on one H200."]}